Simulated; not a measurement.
{"property": "XPS core-level shifts at a defect", "host": "Hf₀.₅Zr₀.₅O₂ in hafnia's polar orthorhombic form, with Hf and Zr in alternate (001) planes", "formula": "HfZrO4", "space_group": "Pc", "defect": "F on a site of O next to La on a site of Hf", "symbol": "F_O–La_Hf(-2)", "charge": -2, "series": ["Core-level shifts of F in Hf₀.₅Zr₀.₅O₂ in hafnia's polar orthorhombic form, with Hf and Zr in alternate (001) planes", "Core-level shifts of the host's atoms around a guest on a site of O next to La on a site of Hf in Hf₀.₅Zr₀.₅O₂ in hafnia's polar orthorhombic form, with Hf and Zr in alternate (001) planes"], "method": "Every value is calculated by DFT, and not measured, in the plane-wave PAW program VASP 6.6.1. The cell has 144 sites, on a lattice from r²SCAN in our DFT code, with one mean-value k-point, a cutoff of 410 eV and the PAW files F, Hf_sv_GW, La, O and Zr_sv. The start is the lowest state of this charge in an earlier search of many sites, shapes and spins, in r²SCAN and HSE06. Its relaxation is in the meta-GGA r²SCAN, as a closed shell. That state's bonds, charges and core levels are used to choose at most three atoms, within 5.5 Å of the defect. On that structure, r²SCAN, the screened hybrid HSE06 and the GGA PBEsol give each one's binding energy as the difference of two total energies (ΔSCF), without and with a whole core hole. Its electron leaves the cell, the valence electrons relax, and the atoms and the other core electrons are held. The hole has no spin, and there is no spin–orbit coupling. Such an energy holds a constant of the PAW file, so only its shift is given, from a reference in the same supercell. Our own code aligns each cell with the perfect one by its far atoms' core levels, and takes out the potential of a charged defect's images, as Kumagai and Oba's point charges (Phys. Rev. B 89, 195205) in the crystal's calculated static permittivity. Bader charges are from critic2, with the smooth valence density summed in the whole density's basins, so they can differ from all-electron ones. The warm-ups start from neutral atoms' density, which in a charged cell draws a harmless warning from VASP's mixer (BRMIX).", "definitions": "A positive shift is to a higher binding energy. It's that between two peaks of one sample, with one Fermi level, in the limit of few defects. A defect that moves the Fermi level also moves all the peaks together, which isn't counted. A charged defect's own potential is counted, with no screening by free carriers or by a nearby defect of the other sign. The initial-state part is from the Kohn–Sham core level in the ground state, and the screening part is the rest, which is negative where the electrons screen the hole better than at the reference. The final state is the one that an SCF with a closed shell reached, and there are no satellites, widths or intensities. Few atoms lie beside a dilute defect, so a shift doesn't show that its peak could be seen. A small v is a vacancy.", "lab_check": "This method missed its lab check, whose mark was a mean miss of 25%. On 36 shifts of a host's atom with one or two known bonds changed, r²SCAN's mean miss was 0.63 eV, or 56% of the measured shifts' mean size (59% in HSE06 and 52% in PBEsol). Of the 34 that were measured at 0.3 eV or more, it gave 33 the right sign and 1 almost no shift, but it gave the smaller shift of Si–H in silicon the wrong sign. All are lines of O, C, Si, Ge or As, so no metal's line was checked, and none was measured at a lone defect in a bulk crystal. They are of the same bond at a surface, at an interface or in a film, where its strain, screening and charge differ. Our shift was too large in 13 of the 14 where our defect was charged (mostly O–H), and too small in 15 of the 22 where it was neutral. On 6 shifts between two forms of a guest, mostly in heavily doped or implanted samples, r²SCAN's mean miss was 2.55 eV (89%), with every sign right. Most of that miss is from two shifts in SiO₂ between forms of opposite charge, which it made about 2.5 times too large.", "known_error": "In our tests in r²SCAN, a cell about twice as large moved 35 shifts at 16 charged defects by a mean 0.02 eV (1.5% of their mean size) and at most 0.08, and 12 shifts at 6 neutral ones by a mean 0.04 eV (6%) and at most 0.15, at a deep defect in silicon. A cutoff of 600 eV with harder PAW files for the light elements moved 20 shifts by a mean 0.01 eV (0.7%). Like atoms' core levels in the perfect cells differ by up to 0.04 eV, and mostly by under 0.01, so a shift of under 0.1 eV means little. Searching 61 defects again, with three times the random moves, found a lower state at 7 of their 183 stable charges (4%).", "notes": ["La's own line isn't given, as charge that falls into its 4f shell splits that line."], "lines": [{"line": "F 1s", "atom": "F1", "which": "the defect's own F", "neighbours_in_r²SCAN": "2 Zr at 2.17 Å, 1 La at 2.47 Å and 5 O at 2.57 to 2.77 Å", "Bader_charge_in_r²SCAN_e": -0.81, "against": "the line of F_O(+1) in the same crystal", "shift_eV": {"r²SCAN": -0.71, "HSE06": -0.73, "PBEsol": -0.64}, "agreement_between_methods": "The three methods agree on the sign. They span 0.09 eV, or 13% of their mean size.", "parts_in_r²SCAN_eV": {"initial_state": -0.66, "screening": -0.05}, "alignment_and_images_included_in_r²SCAN_eV": -0.29, "reference_sites_in_r²SCAN": [{"neighbours": "2 Hf at 2.14 to 2.28 Å, 1 Zr at 2.32 Å and 5 O at 2.49 to 2.73 Å", "Bader_charge_e": -0.81}]}, {"line": "Zr 3d", "atom": "Zr3", "which": "the Zr whose bonds the defect changes most, or one of several such, which is on or near a site of its own, 2.2 Å from the nearest part of the defect", "neighbours_in_r²SCAN": "6 O at 2.10 to 2.54 Å and 1 F at 2.17 Å", "Bader_charge_in_r²SCAN_e": 2.19, "against": "the line of Zr in the perfect crystal", "shift_eV": {"r²SCAN": -1.96, "HSE06": -2.3, "PBEsol": -1.64}, "agreement_between_methods": "The three methods agree on the sign. They span 0.66 eV, or 34% of their mean size.", "parts_in_r²SCAN_eV": {"initial_state": -1.04, "screening": -0.92}, "alignment_and_images_included_in_r²SCAN_eV": -0.15, "reference_sites_in_r²SCAN": [{"neighbours": "7 O at 2.04 to 2.26 Å", "Bader_charge_e": 2.67}]}, {"line": "O 1s", "atom": "O6", "which": "the O whose bonds the defect changes most, or one of several such, which is on or near a site of its own, 2.3 Å from the nearest part of the defect", "neighbours_in_r²SCAN": "2 Zr at 2.06 to 2.29 Å, 1 Hf at 2.18 Å and 1 La at 2.30 Å", "Bader_charge_in_r²SCAN_e": -1.32, "against": "the line of O on the same kind of site in the perfect crystal", "shift_eV": {"r²SCAN": -0.64, "HSE06": -0.66, "PBEsol": -0.6}, "shift_from_the_mean_line_of_all_its_sites_eV": {"r²SCAN": -0.43, "HSE06": -0.43, "PBEsol": -0.38}, "agreement_between_methods": "The three methods agree on the sign. They span 0.06 eV, or 9% of their mean size.", "parts_in_r²SCAN_eV": {"initial_state": -0.58, "screening": -0.06}, "alignment_and_images_included_in_r²SCAN_eV": -0.15, "reference_sites_in_r²SCAN": [{"is_this_atom's": true, "share": 0.25, "neighbours": "2 Hf at 2.12 to 2.24 Å and 2 Zr at 2.15 to 2.26 Å", "Bader_charge_e": -1.34, "shift_from_the_mean_eV": 0.21}, {"share": 0.25, "neighbours": "2 Hf at 2.13 to 2.25 Å and 2 Zr at 2.13 to 2.26 Å", "Bader_charge_e": -1.34, "shift_from_the_mean_eV": 0.23}, {"share": 0.25, "neighbours": "2 Hf at 2.04 to 2.13 Å and 1 Zr at 2.17 Å", "Bader_charge_e": -1.32, "shift_from_the_mean_eV": -0.22}, {"share": 0.25, "neighbours": "2 Zr at 2.04 to 2.16 Å and 1 Hf at 2.13 Å", "Bader_charge_e": -1.32, "shift_from_the_mean_eV": -0.22}]}], "structure_in_r²SCAN": {"shape": "One F lies 0.40 Å from a 3-fold site of O, with 2 Zr at 2.17 Å, 1 La at 2.47 Å and 5 O at 2.57 to 2.77 Å. One La lies on a 7-fold site of Hf, with 7 O at 2.22 to 2.58 Å and 1 F at 2.47 Å. Those two atoms are 2.47 Å apart. The site of O that holds F is of kind 4 of 4, which has 2 Zr at 2.04 to 2.16 Å and 1 Hf at 2.13 Å in the perfect crystal.", "largest_force_eV_per_Å": 0.03, "triplet_above_the_closed_shell_at_this_structure_and_k_point_eV": 0.71, "nearest_and_most_shifted_atoms": {"columns": "atom, x, y and z (Å from the defect's middle), Bader charge (e), and initial-state shift (eV; F 1s, Hf 4f, O 1s and Zr 3d) from its own site in the perfect crystal, or for one of the defect's own atoms from its reference", "rows": ["F1 0.344 0.453 1.095 -0.81 -0.66", "La2 -0.344 -0.453 -1.095 +2.16 –", "Zr3 -0.837 2.212 1.576 +2.19 -1.04", "Zr4 2.202 -0.603 1.499 +2.65 -0.13", "O5 -1.265 1.279 -2.136 -1.30 -0.54", "O6 -1.689 -1.718 0.284 -1.32 -0.58", "O7 1.631 0.532 -1.937 -1.32 -0.49", "O8 -1.931 -1.679 -2.431 -1.33 -0.28", "O9 0.945 -2.048 -2.436 -1.35 -0.51", "O10 1.123 -1.919 0.248 -1.33 -0.37", "O11 -2.057 0.893 0.291 -1.37 -0.19", "O12 1.579 0.387 3.365 -1.32 -0.27", "O13 2.886 1.120 0.673 -1.33 -0.11", "O14 -1.079 1.138 3.364 -1.33 -0.02", "O15 1.015 3.110 0.089 -1.34 -0.34", "O16 0.844 -1.931 2.727 -1.34 -0.21", "Zr17 -0.555 2.177 -3.765 +2.64 -0.49", "Hf18 -2.854 2.163 3.887 +2.37 -0.70", "Zr19 -3.207 4.409 1.436 +2.55 -0.61"]}, "references": {"F_O(+1)": "One F lies on a 3-fold site of O, with 2 Hf at 2.14 to 2.28 Å, 1 Zr at 2.32 Å and 5 O at 2.49 to 2.73 Å. The site of O that holds F is of kind 3 of 4, which has 2 Hf at 2.04 to 2.13 Å and 1 Zr at 2.17 Å in the perfect crystal."}, "primitive_cell_Å": ["0.0000 5.0511 0.0000", "-0.0077 0.0000 5.0781", "5.2654 0.0000 -0.0080"], "supercell_matrix": [[-2, 1, -1], [1, -2, -1], [-1, -2, 1]], "nearest_image_Å": 12.5}, "run_times": ["r²SCAN relaxation in VASP, with core levels and a triplet's single point, 2 runs (144 atoms): 876 to 1,154 s each on 16 vCPUs (AMD EPYC).", "r²SCAN relaxation of the perfect cell in VASP, with core levels (144 atoms): 748 s on 16 vCPUs (AMD EPYC).", "r²SCAN single point in VASP, and its Bader charges in critic2, 3 runs (144 atoms): 203 to 285 s each on 16 vCPUs (AMD EPYC, Intel Xeon).", "r²SCAN single points without a core hole and with each, in VASP, from a semilocal warm-up, 4 runs (144 atoms): 449 to 1,340 s each on 16 vCPUs (AMD EPYC, Intel Xeon).", "HSE06 single point without a core hole, in VASP, from a semilocal warm-up, 3 runs (144 atoms): 1,034 to 1,584 s each on 16 vCPUs (AMD EPYC, Intel Xeon).", "HSE06 single point with a core hole, in VASP, from a semilocal warm-up, 9 runs (144 atoms): 953 to 2,279 s each on 16 vCPUs (AMD EPYC, Intel Xeon).", "PBEsol single points without a core hole and with each, in VASP, from a semilocal warm-up, 4 runs (144 atoms): 162 to 717 s each on 16 vCPUs (AMD EPYC, Intel Xeon).", "PBEsol single point without a core hole, in VASP, from a semilocal warm-up (144 atoms): 122 s on 16 vCPUs (AMD EPYC)."]}